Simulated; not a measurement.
{"formula": "NiSO4·H2O", "space_group": "C2/c", "property": "the elastic constants, and the bulk, shear and Young's moduli", "method": {"name": "small strains, starting from the crystal as relaxed in PBE+D3", "program": "our DFT code", "run_in": "PBE+D3", "as_run": ["Our DFT code strained the relaxed crystal, in PBE+D3."], "by_quantity": ["bulk modulus: PBE+D3, Hill's mean"], "in_general": "The cell is strained slightly along each independent direction, its atoms are relaxed, and the elastic constants are read from the stresses, in the ground state's own method and magnetic order. The moduli are Hill's means for a dense polycrystal at 0 K. They say how a perfect crystal gives at first, and nothing of when it yields or breaks. Our DFT code, VASP or ABINIT gives the forces and stresses, and our own scripts fit the constants to them. Outside our DFT code they also relax the atoms, and they correct VASP's stress for its cutoff."}, "notes": ["Our DFT code strained the relaxed crystal, in PBE+D3."], "caution": "Some of these results are doubtful; see the notes after them.", "values": {"bulk_modulus_in_GPa": 67, "shear_modulus_in_GPa": 33, "Young's_modulus_in_GPa": 85}, "structure": {"cell": {"a": 6.74, "b": 7.727, "c": 7.432, "beta": 117.05}, "sites": [["Ni", "4c", 0.25, 0.25, 0], ["H", "8f", 0.0901, 0.0458, 0.7047], ["S", "4e", 0, 0.4111, 0.25], ["O", "4e", 0, 0.8786, 0.25], ["O", "8f", 0.0116, 0.3023, 0.0909], ["O", "8f", 0.2045, 0.4754, 0.84]], "relaxed_in": "PBE+D3", "starting_structure": "a measured one from the Crystallography Open Database"}, "notes_on_the_results": {"notes": ["Elastic constants in GPa (atoms relaxed under strains of about 1%, x along a and y in the plane of a and b): C₁₁ = 164, C₁₂ = 67.5, C₁₃ = 39.2, C₂₂ = 95.4, C₂₃ = 35.3, C₃₃ = 96.7, C₄₄ = 35.5, C₅₅ = 42.0, C₆₆ = 25.5, C₁₅ = −26.3, C₂₅ = −8.4, C₃₅ = −7.8, C₄₆ = 4.5.", "A polycrystal, by Hill's mean: bulk modulus 66.5 GPa, shear modulus 33.1 GPa, Young's modulus 85.2 GPa, Poisson's ratio 0.29."], "on_the_method": {"caveats": ["D3's coefficients change steeply with this crystal's size, which may have given it a false cell, energy, modulus or magnetic order."]}}, "run_times": {"this_calculation": ["Our DFT code, PBE+D3 relaxation in a fixed cell for the elastic constants, 9 runs (36 atoms, 60 k-points, spin-polarised): from 16 s (5 steps) to 87 s (7 steps) on 16 vCPUs, summing to 4.9 min."]}}